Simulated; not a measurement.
{"formula": "C6H12CaN4O9S2", "space_group": "P-1", "property": "refractive index and optical absorption", "method": {"name": "r²SCAN+rVV10 by independent particles, moved to HSE06's gap, without excitons, local fields, phonons or spin–orbit coupling", "program": "dft", "known_error": "In our tests on 54 crystals with direct gaps over 1.2 eV, it missed the refractive index measured below the gap by 3% on average, while Abbe numbers were about a quarter too high, and absorption near the edge was often only half the measured."}, "notes": ["Local fields would lower the index and the absorption most for light polarised perpendicular to its chains.", "Coordinates of k are in the reciprocal axes of the conventional cell.", "The remaining notes are on the crystal's structure and ground state.", "The gap in r²SCAN+rVV10 is typically 20 to 30% too narrow, by our tests."], "values": {"refractive_index_at_long_wavelengths": 1.66, "electronic_permittivity": 2.76, "refractive_index_at_589_nm": 1.68, "refractive_index_at_589_nm_by_polarisation": {"along c": 1.56, "at 16° from a": 1.74, "at 30° from b": 1.75}, "birefringence_at_long_wavelengths": 0.174, "birefringence_at_589_nm": 0.189, "abbe_number": 46, "onset_of_direct_absorption_at_1_per_μm_eV": 5.94, "onset_above_band_gap_eV": 0.0, "onset_of_direct_absorption_at_10_per_μm_eV": 6.18, "direct_absorption_at_589_nm_per_μm": 0, "efficiency_of_an_ideal_solar_cell_0.5_μm_thick_by_direct_absorption_percent": 0.0}, "structure": {"cell": {"a": 5.866, "b": 9.164, "c": 12.787, "alpha": 76.14, "beta": 89.77, "gamma": 79.45}, "sites": [["Ca", "2i", 0.189, 0.0572, 0.2004], ["C", "2i", 0.1292, 0.4473, 0.1277], ["C", "2i", 0.2053, 0.448, 0.6478], ["C", "2i", 0.2243, 0.5802, 0.1021], ["C", "2i", 0.2929, 0.5822, 0.6253], ["C", "2i", 0.4616, 0.5308, 0.1197], ["C", "2i", 0.4659, 0.4632, 0.3797], ["O", "2i", 0.0289, 0.8608, 0.3262], ["O", "2i", 0.0785, 0.2211, 0.4497], ["O", "2i", 0.0967, 0.8114, 0.9404], ["O", "2i", 0.1009, 0.7913, 0.719], ["O", "2i", 0.1655, 0.2386, 0.9131], ["O", "2i", 0.1902, 0.8588, 0.1113], ["O", "2i", 0.2906, 0.8675, 0.5528], ["O", "2i", 0.449, 0.975, 0.3545], ["O", "2i", 0.4538, 0.974, 0.8816], ["N", "2i", 0.2948, 0.324, 0.1592], ["N", "2i", 0.3885, 0.3344, 0.6554], ["N", "2i", 0.4095, 0.6147, 0.3614], ["N", "2i", 0.4946, 0.378, 0.1524], ["H", "2i", 0.0497, 0.5639, 0.8755], ["H", "2i", 0.0296, 0.136, 0.603], ["H", "2i", 0.0312, 0.4266, 0.6586], ["H", "2i", 0.1505, 0.7676, 0.3403], ["H", "2i", 0.3364, 0.3915, 0.3966], ["H", "2i", 0.3439, 0.9065, 0.9049], ["H", "2i", 0.3732, 0.9393, 0.4217], ["H", "2i", 0.3536, 0.6949, 0.8187], ["H", "2i", 0.39, 0.2201, 0.6651], ["H", "2i", 0.3815, 0.0693, 0.8989], ["H", "2i", 0.3988, 0.4055, 0.8877], ["H", "2i", 0.4465, 0.9633, 0.6256], ["S", "2i", 0.0735, 0.7666, 0.0587], ["S", "2i", 0.1376, 0.7674, 0.6093]], "relaxed_in": "r²SCAN+rVV10", "starting_structure": "a measured one from the Crystallography Open Database"}, "ground_state": {"method": "r²SCAN+rVV10", "program": "dft", "energy_above_hull_meV_per_atom": 192, "magnetic_order": "none"}, "notes_on_the_results": {"notes": ["Every transition is moved up by 0.97 eV, which makes the least direct gap 5.94 eV, as in HSE06. That is also its band gap.", "The transition across r²SCAN+rVV10's least direct gap, at the zone-boundary point k = (0.5, 0, 0), is weak: its Kane energy 2|p|²/m is 0.59 eV, as a mean over polarisations. The first transition at that point whose mean Kane energy is 1 eV or more lies 0.41 eV higher.", "Some polarisation reaches 1 per μm at 5.94 eV, and at 6.18 eV all of them do, a spread of 0.25 eV. The first polarisation lies at 13° from a and the last at 9° from c, 88° apart.", "Up to 13 eV, the mean ε₂, smoothed by 0.1 eV, has peaks of 4.4 at 7.2 eV and 2.5 at 10.7 eV.", "The onsets share the error of HSE06's gap. In our tests on crystals other than halides to which it gave 4 to 6 eV, HSE06 missed 14 measured band gaps by 0.4 eV on average, nearly always too narrow, and 28 edges of absorption by as much, either way."]}, "run_times": {"this_property": ["HSE06 single point with band energies (68 atoms, 12 k-points, bands at 5 k-points): 45 s on 32 vCPUs (AMD EPYC).", "r²SCAN+rVV10 single point with independent-particle optics (68 atoms, 30 k-points, 303 bands, k·p interpolation between the k-points): 79 s on 16 vCPUs (AMD EPYC).", "r²SCAN+rVV10 single point with independent-particle optics (68 atoms, 30 k-points, 1 k-point for the optics, 119 empty bands): 56 s on 16 vCPUs (AMD EPYC).", "Together these used 60 vCPU-minutes."]}}